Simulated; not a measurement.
{"formula": "MnZnAl2", "space_group": "I-4m2", "property": "altermagnetism and spin splitting", "method": {"name": "r²SCAN", "program": "dft", "known_error": "Its classing of a given order agreed with a second analysis for all 137 antiferromagnets in our tests, so it is as sure as the calculated order and structure."}, "notes": ["The remaining notes are on the crystal's structure and ground state.", "r²SCAN can give a metal moments that are too large, or that the real one lacks, and can choose the wrong order."], "structure": {"cell": {"a": 3.744, "c": 7.997}, "sites": [["Mn", "2a", 0, 0, 0], ["Zn", "2c", 0, 0.5, 0.25], ["Al", "2b", 0, 0, 0.5], ["Al", "2d", 0, 0.5, 0.75]], "relaxed_in": "r²SCAN", "starting_structure": "a calculated one from the Alexandria database"}, "values": {"is_altermagnet": false, "largest_spin_moment_within_a_sphere_μB": 3.05}, "ground_state": {"method": "r²SCAN", "program": "dft", "energy_above_hull_meV_per_atom": 0, "magnetic_order": "antiferromagnetic"}, "notes_on_the_results": {"notes": ["In the calculated order, spins are parallel out to 3.74 Å, and opposed in all of the Mn–Mn pairs at 4.80 Å and in none at 5.30 Å. The real crystal's pattern can be another.", "It isn't an altermagnet, since a translation takes one spin's atoms to the other's, which makes the two spins' bands the same at every k-point. None of the orders that were searched is one."]}}